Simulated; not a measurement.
{"formula": "MgZn2S3", "space_group": "Imm2", "property": "point defect", "of": {"defect": "Zn on S's site", "site": ["S", "4d", 0, 0.1716, 0.2585]}, "method": {"name": "DD-RSH-CAM supercell at one k-point, with the atoms held where r²SCAN left them after a search in PBEsol, and corrected for its size", "program": "VASP 6.6.1, with our DFT code for the band gap and the permittivities, and pydefect 0.10.1 for the correction", "known_error": "This sort of defect wasn't checked systematically, but donors' levels deeper than 0.1 eV were 0.4 eV from measured ones on average, and anion vacancies' 0.2 eV."}, "notes": ["Only the nearest neighbours are listed, so longer bonds may be left out.", "The remaining notes are on the crystal's structure and ground state.", "The gap in r²SCAN is typically 20 to 30% too narrow, by our tests."], "caution": "Some of these results are doubtful; see the notes after them.", "structure": {"cell": {"a": 3.869, "b": 11.63, "c": 5.489}, "sites": [["Mg", "2a", 0, 0, 0], ["Zn", "4d", 0, 0.3315, 0.001], ["S", "2b", 0, 0.5, 0.2335], ["S", "4d", 0, 0.1716, 0.2585]], "relaxed_in": "r²SCAN", "starting_structure": "a calculated one from the Alexandria database"}, "values": {"host_band_gap_eV": 4.52, "stable_charges": [2, 1, 0, -1, -2], "further_charges_may_be_stable": true, "transition_levels": [{"charges": "+2/+1", "above_valence_band_eV": 2.55, "below_conduction_band_eV": 1.97}, {"charges": "+1/0", "above_valence_band_eV": 2.85, "below_conduction_band_eV": 1.67}, {"charges": "0/-1", "above_valence_band_eV": 3.93, "below_conduction_band_eV": 0.59}, {"charges": "-1/-2", "above_valence_band_eV": 4.49, "below_conduction_band_eV": 0.04}]}, "ground_state": {"method": "r²SCAN", "program": "our DFT code", "energy_above_hull_meV_per_atom": 21, "magnetic_order": "none"}, "notes_on_the_results": {"notes": ["Charges from +2 to −4 were calculated, in a supercell of 48 atoms whose images lie 9.5 Å apart. There, at one mean-value k-point, away from Γ, VASP relaxed 21 defect structures with PBEsol, and then, with r²SCAN, the best at each charge that the defect held. A relaxation stops, often at its first step in the second functional, once it is predicted to gain under 4 meV more in the first or 8 meV in the second, and that gain is counted. One that runs out of steps may have up to 50 meV left. The size correction (after Kumagai and Oba) uses a static permittivity of 7.7 to 7.9 by axis. Of two sites it is on the one that is lowest at a charge of −4, by 1.25 eV in PBEsol. Its other charges were started only there, and on another site its levels may differ.", "VASP then ran DD-RSH-CAM on six of the defect's structures and on the perfect cell, with the atoms held. Those are the states that were stable in r²SCAN or might become so, and the hybrid hasn't tested any other charge. The valence-band top is the perfect cell's highest level, moved by r²SCAN's step from its k-point to the true top, and the gap of 4.5 eV is DD-RSH-CAM's by our DFT code. DD-RSH-CAM's share of exact exchange falls from 100% at short range to 21% at long range, which is the inverse of the crystal's electronic permittivity, and is half way between at 0.4 Å.", "As the Fermi level rises through the gap, the defect's charge seems to go from +2 to +1, then 0, then −1, then −2. (+2/+1) lies 2.55 eV above the valence-band top and 1.97 eV below the conduction-band bottom. (+1/0) lies 2.85 eV above the valence-band top and 1.67 eV below the conduction-band bottom. (0/−1) lies 3.93 eV above the valence-band top and 0.59 eV below the conduction-band bottom. (−1/−2) lies 4.49 eV above the valence-band top and 0.04 eV below the conduction-band bottom.", "Counting from the valence-band top, the study from r²SCAN's energies, in HSE06's gap of 3.7 eV, has (+2/+1) at 1.81 eV; (+1/0) at 2.10 eV; (0/−1) at 3.20 eV. That puts (+2/+1) 1.88 eV, (+1/0) 1.59 eV and (0/−1) 0.50 eV below HSE06's conduction-band bottom.", "At a charge of −2, it has 3 Zn at 2.27 to 2.34 Å and 1 Mg at 2.52 Å, where S had 3 Zn at 2.34 Å and 1 Mg at 2.45 Å, and lies 0.5 Å off the site. At a charge of −1, with one unpaired electron and 72% of the atoms' spin on three Zn, it has 3 Zn at 2.36 Å and 1 Mg at 2.65 Å, where S had 3 Zn at 2.34 Å and 1 Mg at 2.45 Å, and lies 0.4 Å off the site, and one Zn atom has moved 0.8 Å off its site. At a charge of 0, it has 3 Zn at 2.33 to 2.45 Å and 1 Mg at 2.70 Å, where S had 3 Zn at 2.34 Å and 1 Mg at 2.45 Å, and lies 0.4 Å off the site, and 2 Zn atoms have moved 0.6 to 0.7 Å off their sites. At a charge of +1, with one unpaired electron and 70% of the atoms' spin on three Zn, it has 3 Zn at 2.46 to 2.72 Å and 1 Mg at 3.01 Å, where S had 3 Zn at 2.34 Å and 1 Mg at 2.45 Å, and lies 0.4 Å off the site. At a charge of +2, it has 3 Zn at 2.74 to 2.78 Å and 1 Mg at 3.16 Å, where S had 3 Zn at 2.34 Å and 1 Mg at 2.45 Å, and lies 0.4 Å off the site.", "That near the conduction-band bottom, and at so high a charge, (−1/−2) may not lie in the gap at all, given the error of the correction for the cell's size.", "The study in r²SCAN has these doubts, which the hybrid hasn't tested. A separate search, for the crystal's doping limits, found this defect lower, with a formation energy at the valence-band top of −1.36 eV at a charge of +4 and −1.01 eV at +3, though perhaps on another site. So a stable charge or a level may be missing or wrong here.", "Another form of this crystal is 4 meV per atom lower, so this one may be unstable to a distortion that this supercell can't hold."]}, "run_times": {"this_property": ["Our DFT code, r²SCAN DFPT permittivity and Born charges with their ground state (6 atoms, 72 k-points, further k-points of its own for the field's response): 30 s on 4 vCPUs (AMD EPYC).", "Our DFT code, RPA@r²SCAN dielectric matrix at one q-point with its ground state (6 atoms, 9 k-points, 1,108 empty bands, 150 eV screening cutoff): 28 s on 16 vCPUs (AMD EPYC).", "Our DFT code, DD-RSH-CAM single point (6 atoms, 48 k-points): 23 s on 16 vCPUs (AMD EPYC).", "Our DFT code, r²SCAN single point (6 atoms, 72 k-points): 8 s on 4 vCPUs (AMD EPYC).", "Our DFT code, HSE06 single point (6 atoms, 48 k-points): 18 s on 16 vCPUs (AMD EPYC).", "Our DFT code, r²SCAN single point with band energies (6 atoms, 144 k-points, bands at 4 k-points): 8 s on 4 vCPUs (AMD EPYC).", "Our DFT code, r²SCAN DFPT Γ-point phonons, permittivity and Born charges with their ground state (6 atoms, 72 k-points, further k-points of its own for the field's response): 30 s on 4 vCPUs (AMD EPYC).", "pydefect, finite-size charge corrections, 29 runs: 1 to 2 s each on 4 vCPUs, summing to 55 s.", "Its runs, timed or not, include those on the perfect crystal, and the semilocal search for the defect's structures."]}}